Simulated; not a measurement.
{"formula": "Tl6VBr8", "space_group": "Fm-3m", "property": "orbital make-up of the electronic states", "method": {"name": "r²SCAN+U+rVV10 (U = 1 eV on V), with Löwdin's projections of the states", "program": "our DFT code", "known_error": "In our tests on eleven compounds of Cr to Ni, VASP's U, which acts on other orbitals than our DFT code's, gave the d states 1 to 9 points more of the valence edge, in one made the lowest empty state another band's, and moved the d states' centre up by up to 0.4 eV and the anion's p down by up to 0.6 in the five where those were compared, while another choice of orbitals often changes a share by 10 to 60% of itself."}, "notes": ["Our DFT code projects the states on free atoms' orbitals, made orthogonal by Löwdin's method, and our own script averages over energy, so counts and shares are approximate.", "A shell's centre is the mean energy of the middle 80% of its filled states, over all its element's atoms, and its marks are the means around their 10% and 90% points. Its count includes its share of the bonds, so a formally empty shell has one too.", "Energies are from the valence-band top, and states are counted down to −17 eV. A shell may have gaps between its marks, so its centre is a mean and needn't be a level. Weight in a distant band can pull a mark far out, and the centre too.", "The U lowers the filled states of the shell that it acts on and raises the empty ones, so these figures depend on its size.", "The shares of the highest filled and the lowest empty state are means over any states that are degenerate with them. Those within 0.3 eV can differ, since a flatter band nearby can outweigh that state.", "The rest of the states lies in shells that aren't named, such as most elements' outer s, or in no orbital, as between the atoms. Most metals' empty p shells aren't projected on, so their neighbours' counts and shares take in part of that weight.", "These states are calculated without spin–orbit coupling, which would split Br 4p and Tl 6p.", "The remaining notes are on the crystal's structure and ground state.", "In our tests on five chlorides and bromides, the gap in r²SCAN with a U was up to 1.5 eV too narrow.", "With spin–orbit coupling a gap in r²SCAN+U+rVV10 is usually too narrow, so it needn't be nearer the real one than the gap without.", "r²SCAN+U+rVV10 can choose the wrong magnetic order, or give one to a crystal that really has none."], "caution": "The crystal's structure or ground state is in some doubt; see the notes after the results.", "values": {"filled_shells": {"Tl 6s": {"electrons_per_atom": 1.9, "centre_eV": -4.55, "lower_mark_eV": -5.8, "upper_mark_eV": -1.4}, "Tl 6p": {"electrons_per_atom": 0.8, "centre_eV": null, "lower_mark_eV": null, "upper_mark_eV": -2.0}, "V 3d": {"electrons_per_atom": 3.6, "centre_eV": -0.94, "lower_mark_eV": -3.2, "upper_mark_eV": -0.2}, "Br 4p": {"electrons_per_atom": 5.4, "centre_eV": -2.8, "lower_mark_eV": -4.5, "upper_mark_eV": -1.6}}, "shares_within_0.3_eV_of_the_valence_band_top_percent": {"V 3d": 74, "Br 4p": 19, "Tl 6s": 5, "Tl 6p": 2}, "shares_within_0.3_eV_of_the_conduction_band_bottom_percent": {"Tl 6p": 82, "Br 4p": 2, "Tl 6s": 1, "the rest": 15}, "shares_of_the_highest_filled_state_percent": {"V 3d": 61, "Br 4p": 29, "Tl 6s": 10}, "shares_of_the_lowest_empty_state_percent": {"Tl 6p": 85, "the rest": 15}}, "structure": {"cell": {"a": 13.04}, "sites": [["Tl", "24d", 0, 0.25, 0.25], ["V", "4a", 0, 0, 0], ["Br", "8c", 0.25, 0.25, 0.25], ["Br", "24e", 0.2071, 0, 0]], "relaxed_in": "r²SCAN+U+rVV10 (U = 1 eV on V)", "starting_structure": "a calculated one, made by putting other elements into a structure from the Materials Project or the Crystallography Open Database and relaxing it with the learned potential PET-OMat"}, "ground_state": {"method": "r²SCAN+U+rVV10", "program": "our DFT code", "energy_above_hull_meV_per_atom": 61, "magnetic_order": "antiferromagnetic", "kind_of_order_is_decided_in_this_method": false}, "notes_on_the_results": {"notes": ["Part of Tl 6p lies far down, among the s bands, which pull its lower mark down to −15.1 eV, and can pull its centre too, which comes out at −4.95 eV, so neither is given as a value.", "The remaining notes are on the crystal's structure and ground state.", "The magnetic order is undecided, since the lowest states are too close to rank with confidence. The spins lie 9.2 Å or more apart and hardly couple, so they would be paramagnetic at all but the lowest temperatures.", "The gap depends on the order: in r²SCAN+U+rVV10 and on the same k-points, another state, with a net moment of 3.0 μB per formula unit, has a gap that is 0.05 eV narrower.", "The ground state's band edges weren't searched for again with spin–orbit coupling, so its gap with that may be too wide."]}, "run_times": {"this_property": ["Our DFT code, r²SCAN+U+rVV10 single point with density of states (30 atoms, 3×3×3 k-mesh, 180-point k-mesh for the density of states, spin-polarised): 2.2 min on 16 vCPUs (Intel Xeon)."]}}